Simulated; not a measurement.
{"fragment": "Si2H6", "formula": "Si2H6", "covered_by": "Cl*, 10 in the cell, or 9.0 a nm²", "face": "CoSi₂(111)", "about": "Part of a network of reactions for the thermal atomic layer deposition of CoSi2 on itself. The slab was cut from the crystal at rev-vdW-DF2's lattice (a = 5.349 Å), and is 10.7 Å thick, with its lowest 50% of atoms held and Si outermost. In rev-vdW-DF2 it had the lowest surface energy of 18 endings of 9 low-index faces that aren't polar, each in its smallest cell, at chemical potentials midway between those of the film's equilibria with its two neighbouring solids. In rev-vdW-DF2's tests of this slab with Cl, CO and an adatom, a finer k-mesh than the energies' moved an energy of adsorption by up to 0.02 eV (1.6%), a wider cell (where the site was the same) by 0.01 eV (1.2%), and more held layers by 0.09 eV (7.5%), where the percentages are of those energies' mean size.", "method": "Plane-wave PAW DFT in our DFT code. rev-vdW-DF2 made the structures and vibrations, from starts that learned potentials proposed, and r²SCAN+rVV10, optB88-vdW and RPBE are single points on those structures. optB88-vdW is close kin to rev-vdW-DF2, so their agreement shows little. RPBE has no dispersion, so it binds large fragments too weakly, to the slab and to each other. A star marks what is adsorbed. Energies are electronic, with no zero-point energy unless they say so. PET-MAD ran with D3 dispersion. The slab is Co36Si72, with its lowest 54 atoms held, in a cell of 1.12 nm² by 30 Å, with a dipole correction. Its k-mesh is 2×2 shifted for structures and 3×3 shifted for energies, which are extrapolated from a Gaussian smearing of 0.2 eV. Each energy had a search for lower electronic states. rev-vdW-DF2's also tested for a magnet, and the other methods have spin only where it found one. In a bond or a structure the slab's atoms are marked (s) and the layer's (l), and z is from the slab's highest atom under the layer alone. Atoms count as bonded within 1.22 times the sum of their covalent radii plus 0.1 Å, and hollows of different stacking aren't told apart. Wavenumbers are with the slab held still, so by the reduced mass the stretch of a bond to one of its atoms is too low, by up to about half where that atom is much the lighter. The layer is held still too, so the stretch of a heavy atom's bond to one of its light atoms can be several times too low. The layer's copies are spectators, and whatever the equation names is added to them. Every structure has that same count, which stay whole on the slab but are arranged anew, and its energy is taken against the layer alone, as its own search arranged it, which needn't be the lowest way. What is added can squeeze the spectators into the rest of a small cell, which can cost more than on a wide face at this coverage. Only a metal atom that is added, bare or in a complex, may bond to spectators, and not if one of its ligands is their like. Any other bond to one counts as another species, and so as another step. Whether such a layer would form, or last at a process's temperature, isn't tested here.", "the_layer_alone_in_rev-vdW-DF2": {"copies_by_their_bonds": {"Cl to 1 Si": 9, "Cl to 1 Co and 1 Si": 1}, "it_rebuilds_the_face": "It moves atoms of the slab by up to about 1.5 Å."}, "known_errors": ["Against 9 binding energies of H, O and small molecules on Ru, Rh and Ir, derived from measurements, the mean absolute error was 0.33 eV (29% of the mean size) in rev-vdW-DF2, 0.49 (43%) in r²SCAN+rVV10, 0.33 (29%) in optB88-vdW and 0.29 (25%) in RPBE. In rev-vdW-DF2, all of them were too strong. RPBE's error is mostly that of NH₃ and two alkanes, which it binds too weakly or not at all. In rev-vdW-DF2, 7 differences between them of over 0.2 eV (0.61 on average) were 25% off, and 100% had the right sign. So rev-vdW-DF2 missed our pass mark (0.2 eV and 25%, with differences under 50% off and 85% right in sign). Trends between faces are barely tested. No measured case had a halogen, a precursor or a large ligand, or was on Mo or a compound.", "That check is of clean faces. Among spectators only two values were checked, water's binding among O on Ru and CO's barrier to burning among O on Rh (with 0.44 of a layer, against the measured 0.5), and the mean absolute error was 0.18 eV (20% of the mean size) in rev-vdW-DF2, 0.33 (37%) in r²SCAN+rVV10, 0.18 (21%) in optB88-vdW and 0.27 (30%) in RPBE. These are too few for a pass.", "A lower arrangement may exist. A fragment that is no step's reactant has seldom had such a start.", "Of 161 random states and tops on covered faces, a search twice as long from another seed found one lower by over 0.1 eV for 29 (18%), by 1.12 eV at most, and only a higher one for 25. It found one for 1 of the 2 that had none.", "In 14 random cases with no spin in the narrower cells, VASP's r²SCAN+rVV10 gave the saddles' heights over their two ends within 0.008 eV of this program's on average (1.0% of their mean size), and 0.04 eV at worst."], "search": "The learned potential PET-MAD relaxed 112 starts, and then 64 changes to the lowest. The starts brought the free molecule down onto the layer or into a hole in it, or took its poses from the clean face, so a lower form may lie behind a barrier. Another learned potential relaxed the lowest again. DFT relaxed 5 of the proposed structures.", "reaction": "Si2H6(g) → Si2H6*", "its_energy_eV": {"covered": {"rev-vdW-DF2": -0.26, "r²SCAN+rVV10": -0.26, "optB88-vdW": -0.37, "RPBE": 0.15, "range": "0.52 eV, 200% of their mean size (0.11 eV without RPBE)", "signs": "differ, but only by RPBE's"}, "clean": {"rev-vdW-DF2": -0.35, "r²SCAN+rVV10": -0.33, "optB88-vdW": -0.43, "RPBE": 0.19}}, "rise_from_the_clean_face_eV": {"rev-vdW-DF2": 0.09, "r²SCAN+rVV10": 0.08, "optB88-vdW": 0.06, "RPBE": -0.04, "range": "0.13 eV, of values near zero (0.03 eV without RPBE)", "signs": "differ, but only by RPBE's"}, "in_rev-vdW-DF2": {"bonded": "it lies clear of the slab", "bonded_on_the_clean_face": "no bond to the slab", "bonds_to_the_slab_Å": "none, and the nearest contact is 4.47 Å", "own_bonds_Å": {"Si1–H2": 1.49, "Si1–H3": 1.49, "Si1–H4": 1.5, "Si1–Si5": 2.34, "Si5–H6": 1.49, "Si5–H7": 1.49, "Si5–H8": 1.49}, "bader_charge_e": 0.01, "bader_charges_e": {"Si1": 1.94, "H2": -0.64, "H3": -0.65, "H4": -0.65, "Si5": 1.94, "H6": -0.64, "H7": -0.65, "H8": -0.65}, "work_function_eV": {"the_layer_alone": 5.88, "with_it": 5.89}, "wavenumbers_cm-1": "30 31 42 51 55 98 162 355 362 418 607 609 810 884 908 910 923 925 2139 2146 2153 2156 2165 2172", "to_the_nearest_spectators_Å": ["H6–Cl(l) 3.05", "H6–Cl(l) 3.10", "H2–Cl(l) 3.14"], "structure_Å": "Si1 0.00 0.00 4.81; H2 -0.76 0.67 3.72; H3 -0.69 0.26 6.11; H4 -0.01 -1.47 4.56; Si5 2.21 0.79 4.90; H6 2.94 0.45 3.65; H7 2.92 0.16 6.06; H8 2.23 2.27 5.08; Cl(l) 4.74 1.67 1.52; Cl(l) 3.06 -1.77 1.49; Cl(l) -2.77 1.66 1.52"}, "notes_on_the_results": {"doubts": ["Si2H6*, with the layer, moves an atom of the slab by about 1.46 Å, so it doesn't simply lie on the face as that was cut."]}, "run_times": ["a search for a fragment's layers with the learned potential PET-MAD (126 atoms): 2,509 s on 16 vCPUs (AMD EPYC).", "anneals by molecular dynamics, and relaxations with a learned potential, and not DFT (118 atoms): 99 s on one shared H100.", "relaxations with a learned potential, and not DFT, 2 runs (118 to 126 atoms): 1 to 2 s each on one shared H100.", "rev-vdW-DF2 relaxation of a slab in our DFT code, 9 runs (118 to 126 atoms): 76 to 277 s each on 16 vCPUs (AMD EPYC, Intel Xeon).", "rev-vdW-DF2 single point on a slab in our DFT code, with a search for lower electronic states, 4 runs (118 to 126 atoms): 38 to 681 s each on 16 vCPUs (AMD EPYC, Intel Xeon).", "a search for a fragment's poses with the learned potential PET-MAD (116 atoms): 354 s on 16 vCPUs (AMD EPYC).", "a search for a fragment's poses among spectators with the learned potential PET-MAD (126 atoms): 1,070 s on 16 vCPUs (Intel Xeon).", "r²SCAN+rVV10 single point on a slab in our DFT code, with a search for lower electronic states, 2 runs (118 to 126 atoms): 230 to 235 s each on 16 vCPUs (AMD EPYC).", "optB88-vdW single point on a slab in our DFT code, with a search for lower electronic states, 2 runs (118 to 126 atoms): 66 to 89 s each on 16 vCPUs (AMD EPYC).", "RPBE single point on a slab in our DFT code, with a search for lower electronic states, 2 runs (118 to 126 atoms): 58 to 109 s each on 16 vCPUs (AMD EPYC, Intel Xeon).", "rev-vdW-DF2 force constants of an adsorbate by finite differences in our DFT code, 2 runs (126 atoms): 1,201 to 1,653 s each on 16 vCPUs (Intel Xeon)."]}